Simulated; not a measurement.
{"formula": "C6H8MnO4S2", "space_group": "P2_12_12", "property": "orbital make-up of the electronic states", "method": {"name": "r²SCAN+rVV10, with Löwdin's projections of the states", "program": "our DFT code", "known_error": "In our tests on 61 crystals, our DFT code and VASP agreed within 0.05 eV on a centre and 1 point on a share nine times in ten, but another choice of orbitals often changes a share by 10 to 60% of itself, and typically moves a centre by 0.1 eV, or by 0.3 for an early metal's d and 0.7 for a metal's p."}, "notes": ["Our DFT code projects the states on free atoms' orbitals, made orthogonal by Löwdin's method, and our own script averages over energy, so counts and shares are approximate.", "A shell's centre is the mean energy of the middle 80% of its filled states, over all its element's atoms, and its marks are the means around their 10% and 90% points. Its count includes its share of the bonds, so a formally empty shell has one too.", "What a shell has below the lowest energy that is counted, as in the 2s bands of N, O and F, is left out, so its count can be short.", "Energies are from the valence-band top, and states are counted down to −12 eV. A shell may have gaps between its marks, so its centre is a mean and needn't be a level. Weight in a distant band can pull a mark far out, and the centre too.", "The shares of the highest filled and the lowest empty state are means over any states that are degenerate with them. Those within 0.3 eV can differ, since a flatter band nearby can outweigh that state.", "The rest of the states lies in shells that aren't named, such as most elements' outer s, or in no orbital, as between the atoms. Most metals' empty p shells aren't projected on, so their neighbours' counts and shares take in part of that weight.", "The remaining notes are on the crystal's structure and ground state.", "Without a U, the gap in r²SCAN+rVV10 of a compound with moments on an open d shell can be several times too narrow.", "r²SCAN+rVV10 can choose the wrong magnetic order, or give one to a crystal that really has none."], "values": {"filled_shells": {"Mn 3d": {"electrons_per_atom": 5.2, "centre_eV": -1.84, "lower_mark_eV": -4.5, "upper_mark_eV": -0.1}, "H 1s": {"electrons_per_atom": 0.6, "centre_eV": -6.71, "lower_mark_eV": -10.0, "upper_mark_eV": -3.9}, "C 2p": {"electrons_per_atom": 2.5, "centre_eV": -6.71, "lower_mark_eV": -9.1, "upper_mark_eV": -3.7}, "O 2p": {"electrons_per_atom": 4.7, "centre_eV": -4.87, "lower_mark_eV": -8.7, "upper_mark_eV": -2.3}, "S 3p": {"electrons_per_atom": 3.9, "centre_eV": -3.87, "lower_mark_eV": -7.6, "upper_mark_eV": -1.6}}, "shares_within_0.3_eV_of_the_valence_band_top_percent": {"Mn 3d": 55, "O 2p": 19, "S 3p": 18, "C 2p": 3, "H 1s": 1, "the rest": 4}, "shares_within_0.3_eV_of_the_conduction_band_bottom_percent": {"Mn 3d": 49, "C 2p": 23, "O 2p": 11, "H 1s": 4, "S 3p": 4, "the rest": 9}, "shares_of_the_highest_filled_state_percent": {"Mn 3d": 57, "O 2p": 23, "S 3p": 13, "C 2p": 2, "H 1s": 1, "the rest": 4}, "shares_of_the_lowest_empty_state_percent": {"Mn 3d": 48, "C 2p": 23, "O 2p": 10, "H 1s": 6, "S 3p": 3, "the rest": 10}}, "structure": {"cell": {"a": 5.537, "b": 9.276, "c": 8.091}, "sites": [["Mn", "2a", 0, 0, 0.0146], ["H", "4c", 0.0141, 0.2916, 0.4046], ["H", "4c", 0.162, 0.6214, 0.2539], ["H", "4c", 0.1774, 0.9315, 0.5487], ["H", "4c", 0.2422, 0.0815, 0.4236], ["C", "4c", 0.0528, 0.7171, 0.2777], ["C", "4c", 0.1338, 0.9832, 0.431], ["C", "4c", 0.16, 0.2887, 0.1579], ["O", "4c", 0.2061, 0.1866, 0.0619], ["O", "4c", 0.2205, 0.9046, 0.834], ["S", "4c", 0.2464, 0.8731, 0.2623]], "relaxed_in": "r²SCAN+rVV10", "starting_structure": "a measured one from the Crystallography Open Database"}, "ground_state": {"method": "r²SCAN+rVV10", "program": "our DFT code", "energy_above_hull_meV_per_atom": 157, "magnetic_order": "antiferromagnetic"}, "notes_on_the_results": {"notes": ["The remaining notes are on the crystal's structure and ground state.", "Its volume ends 5% smaller than in the measured structure from which it began. The calculation leaves out thermal and zero-point expansion."]}, "run_times": {"this_property": ["Our DFT code, r²SCAN+rVV10 single point with density of states (42 atoms, 45 k-points, 420-point k-mesh for the density of states, spin-polarised): 3.1 min on 16 vCPUs (AMD EPYC)."]}}